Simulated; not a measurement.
{"formula": "YbNi5", "space_group": "P6/mmm", "property": "magnetic moments under pressure", "method": {"name": "r²SCAN, from cells of slightly less and more volume with the shape and atoms relaxed, at 0 K", "program": "dft", "known_error": "In our tests of r²SCAN on three strongly magnetic metals, the net moment's fall with pressure was within 12% of the measured one in two of them, but three times too small in YFe₂, and in 29 crystals whose d ln m/d ln V was 1 or more, another meta-GGA found no magnetic order in half, and typically differed by a factor of two in the rest."}, "notes": ["The values leave out spin–orbit coupling.", "The remaining notes are on the crystal's structure and ground state.", "r²SCAN binds trivalent Yb too weakly, by about 0.6 eV for each Yb atom beyond its usual error, and divalent YbCl₂ by 0.4, in our tests against measurement. It also puts Yb's filled 4f levels too high, which narrows the gap of a compound of divalent Yb or closes it.", "r²SCAN can give a metal moments that are too large, or that the real one lacks, and can choose the wrong order."], "caution": "Some of these results are doubtful; see the notes after them.", "values": {"log_moment_slope_with_log_volume": 0.9, "hydrostatic_bulk_modulus_GPa": 155}, "structure": {"cell": {"a": 4.832, "c": 3.899}, "sites": [["Yb", "1a", 0, 0, 0], ["Ni", "2c", "1/3", "2/3", 0], ["Ni", "3g", 0.5, 0, 0.5]], "relaxed_in": "r²SCAN", "starting_structure": "a measured one from the Crystallography Open Database"}, "ground_state": {"method": "r²SCAN", "program": "dft", "energy_above_hull_meV_per_atom": 0, "magnetic_order": "ferromagnetic", "kind_of_order_is_decided_in_this_method": false}, "notes_on_the_results": {"notes": ["With 2% less and more volume (steps of 0.02 in ln V), and the shape and atoms relaxed, in the same magnetic order, the pressure changes by +3.24 and −2.94 GPa, which is a bulk modulus of 155 GPa. Each 1% of volume changes a by 0.37% and c by 0.26%.", "The integral of the spin density's size, which is 0.62 μB per atom, changes by −1.80% when squeezed and by +1.79% when stretched, so d ln m/d ln V is 0.90. The net moment changes by −0.038 and +0.037 μB per formula unit.", "Its elastic constants didn't settle whether the structure is mechanically stable, and these results are for it with its symmetry kept.", "The remaining notes are on the crystal's structure and ground state.", "The magnetic order is undecided, since the lowest states are too close to rank with confidence.", "Spin–orbit coupling takes the ground state's density of states at the Fermi level from 1.52 to 1.94 per eV per atom. So large a change may come from a sharp peak, and is then unreliable."]}, "run_times": {"this_property": ["r²SCAN relaxation in a fixed cell, 5 runs (6 atoms, 1,300 k-points, spin-polarised, 1 step): 35 s to 1.7 min each on 16 vCPUs (AMD EPYC), summing to 4.2 min."]}}